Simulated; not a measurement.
{"material": "amorphous GaYO₃ on 3C-SiC", "family": "amorphous insulators on silicon, germanium and other cubic channels", "design": {"channel": "3C-SiC", "host": "Ga", "guest": "Y", "share": 0.5, "nitrogen": 0}, "what": "one cell of amorphous GaYO₃", "formula": "Ga22Y22O66", "method": "Quenched from the melt with the learned potential PET-MAD, which also gave the vibrations, and relaxed with its cell in r²SCAN (our DFT code). The gap with vibrations is from one snapshot, so its difference from the gap at rest is noisy. A gap is at Γ. It passes over one filled level for every 20 anions, and up to as many empty ones that are spread over fewer than ten atoms. The optical permittivity is from r²SCAN in VASP.", "check_against_measurements": {"summary": "This method failed its check, against internal photoemission from one group on 12 channels and photoemission from seven groups on silicon. Between channels, a change in the insulator's conduction edge over the channel's valence edge was 0.68 eV off (root mean square), where 0.5 was allowed and predicting no change gives 0.70. A change of insulator was 0.69 eV off for electrons, against 0.64, and 0.87 for holes, against 0.92. Without silica, both were about twice as far off as predicting no change. Against internal photoemission, the conduction edges of insulators other than silica lay 0.5 eV too low on silicon, on average, and 0.5 eV too high on germanium. Barriers for holes were 0.7 eV too high on average, and Al₂O₃'s and HfO₂'s on silicon 0.9 to 2.3 eV too high. Nine of the alloy channels weren't compared, SiGe among them. The channel's gap, which the barrier for electrons subtracts, is unchecked, as are the density, the permittivity and the bonds.", "properties": {}}, "caveats": ["By our own rule, a cell is partly crystallised if its cations' strongest Bragg peak is over half a perfect crystal's. Glassy ones have 0.15 to 0.4 of it, and some lie between.", "The hybrid's gaps of these glasses can miss those of real films by about 2 eV either way. Silica's is 9.9 eV against a measured 8.9 (Afanas'ev and Stesmans, 2000)."], "quench_ps": 13.8, "partly_crystallised": false, "density_g_cm3": 4.935, "optical_permittivity_zz": 3.563, "gap_ev": {"r2scan": 3.488, "hse06": 4.537, "dielectric_dependent_pbe0": 5.562, "dielectric_dependent_pbe0_with_vibrations": 5.315}, "cations": {"Ga": {"anions_around": 4.318, "median_bond_angstrom": 1.867}, "Y": {"anions_around": 6.273, "median_bond_angstrom": 2.287}}, "largest_force_left_ev_angstrom": 0.033, "structure_from_learned_potential": {"lattice_angstrom": [[11.557, 0.0, 0.0], [0.0, 11.557, 0.0], [0.0, 0.0, 11.557]], "sites_fractional": [["Ga", 0.9071, 0.0612, 0.3079], ["O", 0.0431, 0.31, 0.4491], ["O", 0.5234, 0.1534, 0.9128], ["Ga", 0.6221, 0.0299, 0.9591], ["O", 0.6517, 0.2514, 0.2083], ["O", 0.1569, 0.021, 0.5793], ["O", 0.239, 0.8586, 0.1633], ["Y", 0.6473, 0.8425, 0.1574], ["O", 0.016, 0.3975, 0.7124], ["O", 0.7359, 0.4029, 0.9198], ["O", 0.0413, 0.7522, 0.6458], ["O", 0.9258, 0.1747, 0.1927], ["O", 0.5511, 0.0259, 0.127], ["O", 0.1988, 0.9554, 0.8088], ["Y", 0.7273, 0.9238, 0.444], ["Ga", 0.4822, 0.7212, 0.9689], ["Y", 0.9056, 0.5018, 0.8431], ["O", 0.3566, 0.2211, 0.7625], ["Ga", 0.4238, 0.5819, 0.7272], ["Y", 0.6525, 0.5116, 0.6007], ["O", 0.8469, 0.1617, 0.6772], ["Ga", 0.382, 0.2219, 0.5935], ["Ga", 0.1801, 0.0954, 0.8812], ["O", 0.7685, 0.6848, 0.1942], ["Y", 0.3514, 0.0194, 0.1329], ["O", 0.5589, 0.8756, 0.9336], ["O", 0.2938, 0.8123, 0.5802], ["O", 0.5414, 0.4749, 0.7574], ["O", 0.4676, 0.7827, 0.1239], ["Y", 0.4042, 0.4739, 0.1365], ["Y", 0.3207, 0.4938, 0.4486], ["O", 0.6504, 0.0253, 0.7851], ["O", 0.4222, 0.9813, 0.7163], ["O", 0.7845, 0.4429, 0.1818], ["Ga", 0.103, 0.3808, 0.0094], ["Ga", 0.5874, 0.4569, 0.9076], ["O", 0.4223, 0.4049, 0.3155], ["Y", 0.9891, 0.4717, 0.5279], ["O", 0.3543, 0.099, 0.4943], ["O", 0.5498, 0.9015, 0.5346], ["O", 0.2389, 0.337, 0.9397], ["Y", 0.705, 0.1928, 0.5413], ["Ga", 0.3581, 0.7777, 0.2391], ["O", 0.8636, 0.5921, 0.0191], ["O", 0.6472, 0.7041, 0.6221], ["Ga", 0.8017, 0.0141, 0.7369], ["Ga", 0.9949, 0.7968, 0.3181], ["Y", 0.9114, 0.0019, 0.0596], ["Y", 0.0538, 0.8381, 0.8171], ["O", 0.5376, 0.1951, 0.6273], ["Ga", 0.8617, 0.7457, 0.9768], ["O", 0.8636, 0.7799, 0.4205], ["O", 0.3568, 0.6083, 0.0116], ["Y", 0.9473, 0.1932, 0.8441], ["Ga", 0.2732, 0.9494, 0.6662], ["Ga", 0.1589, 0.732, 0.5397], ["O", 0.5992, 0.0884, 0.3981], ["Ga", 0.1253, 0.7791, 0.0833], ["O", 0.774, 0.8662, 0.0215], ["O", 0.0501, 0.6968, 0.2002], ["O", 0.3673, 0.6565, 0.3362], ["O", 0.9968, 0.8367, 0.0073], ["O", 0.472, 0.3738, 0.9875], ["O", 0.2924, 0.3463, 0.569], ["O", 0.0994, 0.4017, 0.1678], ["O", 0.9247, 0.9897, 0.8294], ["O", 0.5713, 0.5246, 0.17], ["O", 0.8876, 0.7125, 0.8215], ["O", 0.2772, 0.5404, 0.7691], ["O", 0.7561, 0.9956, 0.2464], ["O", 0.9523, 0.3391, 0.9675], ["O", 0.7776, 0.9035, 0.6295], ["Y", 0.8499, 0.7275, 0.6331], ["O", 0.0544, 0.1061, 0.98], ["Y", 0.5097, 0.7241, 0.4633], ["Y", 0.953, 0.5346, 0.1936], ["Y", 0.0203, 0.15, 0.5587], ["O", 0.4509, 0.7157, 0.8072], ["O", 0.8363, 0.537, 0.6483], ["Y", 0.0978, 0.2348, 0.2714], ["Y", 0.2102, 0.9868, 0.3967], ["O", 0.0535, 0.0878, 0.3829], ["O", 0.9002, 0.5573, 0.3744], ["O", 0.9708, 0.9295, 0.2347], ["O", 0.1117, 0.1859, 0.759], ["O", 0.6357, 0.7969, 0.3421], ["O", 0.2469, 0.1185, 0.2476], ["O", 0.3044, 0.1161, 0.9802], ["Ga", 0.3859, 0.2488, 0.9278], ["Ga", 0.7099, 0.5662, 0.0958], ["O", 0.8417, 0.0863, 0.4543], ["O", 0.4456, 0.5708, 0.5676], ["Y", 0.2008, 0.3621, 0.7442], ["O", 0.0918, 0.5225, 0.9326], ["Ga", 0.4994, 0.1127, 0.7614], ["O", 0.6443, 0.5797, 0.4164], ["Ga", 0.636, 0.1023, 0.2393], ["Ga", 0.4704, 0.0053, 0.4466], ["Y", 0.7868, 0.2855, 0.0753], ["Ga", 0.7672, 0.6602, 0.3526], ["O", 0.1233, 0.815, 0.4067], ["O", 0.7644, 0.1128, 0.989], ["O", 0.6916, 0.3605, 0.4882], ["O", 0.1524, 0.5733, 0.5055], ["Ga", 0.2328, 0.5994, 0.911], ["O", 0.3945, 0.9194, 0.3277], ["O", 0.1797, 0.745, 0.9357], ["Y", 0.5668, 0.8506, 0.7315], ["Y", 0.6208, 0.41, 0.3126], ["O", 0.6134, 0.6132, 0.9662]]}, "structure_after_r2scan": {"lattice_angstrom": [[11.377, 0.01, -0.036], [0.01, 11.778, 0.028], [-0.036, 0.028, 11.415]], "sites_fractional": [["Ga", 0.9085, 0.061, 0.3074], ["O", 0.0402, 0.3083, 0.4541], ["O", 0.5267, 0.153, 0.9099], ["Ga", 0.6225, 0.0288, 0.9596], ["O", 0.6573, 0.2507, 0.2177], ["O", 0.1528, 0.0082, 0.5789], ["O", 0.2384, 0.8581, 0.161], ["Y", 0.6459, 0.8456, 0.1581], ["O", 0.0124, 0.3916, 0.7224], ["O", 0.7395, 0.4028, 0.9144], ["O", 0.0441, 0.7512, 0.6474], ["O", 0.9266, 0.1756, 0.1932], ["O", 0.5496, 0.027, 0.1269], ["O", 0.2012, 0.9549, 0.8134], ["Y", 0.7279, 0.9234, 0.4465], ["Ga", 0.4799, 0.7182, 0.9704], ["Y", 0.9039, 0.5042, 0.8469], ["O", 0.3569, 0.2212, 0.7591], ["Ga", 0.42, 0.5845, 0.7266], ["Y", 0.6519, 0.5141, 0.6], ["O", 0.8448, 0.162, 0.6767], ["Ga", 0.3802, 0.2203, 0.5887], ["Ga", 0.1802, 0.0957, 0.8772], ["O", 0.7625, 0.6864, 0.1926], ["Y", 0.3488, 0.0169, 0.129], ["O", 0.5554, 0.876, 0.9364], ["O", 0.2994, 0.8052, 0.5853], ["O", 0.5381, 0.4775, 0.7561], ["O", 0.4681, 0.7777, 0.1253], ["Y", 0.3972, 0.4643, 0.1302], ["Y", 0.3185, 0.4962, 0.4456], ["O", 0.6509, 0.0217, 0.7851], ["O", 0.4224, 0.9815, 0.7155], ["O", 0.7847, 0.4443, 0.1797], ["Ga", 0.1069, 0.3824, 0.013], ["Ga", 0.5891, 0.4578, 0.9059], ["O", 0.4198, 0.4059, 0.3133], ["Y", 0.9845, 0.4688, 0.5287], ["O", 0.3494, 0.0979, 0.4919], ["O", 0.5499, 0.9023, 0.5368], ["O", 0.2424, 0.3403, 0.9391], ["Y", 0.7062, 0.1957, 0.5352], ["Ga", 0.3567, 0.7777, 0.2409], ["O", 0.8625, 0.5963, 0.0202], ["O", 0.6471, 0.7051, 0.6225], ["Ga", 0.8043, 0.0156, 0.7366], ["Ga", 0.9957, 0.7967, 0.3166], ["Y", 0.9146, 0.0057, 0.0557], ["Y", 0.0522, 0.8419, 0.815], ["O", 0.5384, 0.1916, 0.6224], ["Ga", 0.8601, 0.7485, 0.979], ["O", 0.8646, 0.7787, 0.4196], ["O", 0.3556, 0.605, 0.0122], ["Y", 0.9485, 0.2049, 0.8413], ["Ga", 0.2733, 0.9426, 0.6673], ["Ga", 0.1617, 0.7277, 0.5408], ["O", 0.5987, 0.0858, 0.3985], ["Ga", 0.1252, 0.7774, 0.081], ["O", 0.774, 0.8704, 0.0211], ["O", 0.0484, 0.6967, 0.1986], ["O", 0.362, 0.6606, 0.3417], ["O", 0.9968, 0.8402, 0.0071], ["O", 0.4772, 0.3692, 0.9852], ["O", 0.294, 0.3465, 0.5646], ["O", 0.1095, 0.4037, 0.1739], ["O", 0.9287, 0.9965, 0.832], ["O", 0.5665, 0.5185, 0.1636], ["O", 0.8863, 0.7163, 0.8224], ["O", 0.2724, 0.5388, 0.7682], ["O", 0.7577, 0.9957, 0.2468], ["O", 0.954, 0.3411, 0.9751], ["O", 0.7846, 0.9023, 0.6321], ["Y", 0.8507, 0.7268, 0.6329], ["O", 0.0556, 0.1154, 0.9787], ["Y", 0.5056, 0.7275, 0.4674], ["Y", 0.9565, 0.534, 0.1915], ["Y", 0.0216, 0.1457, 0.5609], ["O", 0.4479, 0.7157, 0.8072], ["O", 0.8386, 0.5391, 0.6505], ["Y", 0.1005, 0.2356, 0.2733], ["Y", 0.2063, 0.983, 0.3926], ["O", 0.056, 0.0922, 0.3839], ["O", 0.8989, 0.5573, 0.3733], ["O", 0.9788, 0.9324, 0.2372], ["O", 0.1139, 0.1847, 0.7521], ["O", 0.6353, 0.7971, 0.3448], ["O", 0.2459, 0.1151, 0.2436], ["O", 0.3056, 0.1192, 0.9782], ["Ga", 0.3895, 0.2472, 0.9249], ["Ga", 0.7074, 0.568, 0.0963], ["O", 0.8433, 0.0838, 0.4556], ["O", 0.4436, 0.5719, 0.5664], ["Y", 0.2034, 0.361, 0.7406], ["O", 0.0893, 0.5251, 0.9441], ["Ga", 0.5016, 0.1104, 0.7581], ["O", 0.6412, 0.5803, 0.4151], ["Ga", 0.6372, 0.1027, 0.2393], ["Ga", 0.4685, 0.005, 0.448], ["Y", 0.7874, 0.2855, 0.0775], ["Ga", 0.7647, 0.6624, 0.3527], ["O", 0.1275, 0.8105, 0.4061], ["O", 0.7632, 0.1147, 0.9926], ["O", 0.6943, 0.3639, 0.4899], ["O", 0.1494, 0.5709, 0.5094], ["Ga", 0.2289, 0.5995, 0.9101], ["O", 0.3934, 0.918, 0.3279], ["O", 0.1783, 0.7435, 0.9318], ["Y", 0.5664, 0.8501, 0.7347], ["Y", 0.6214, 0.4128, 0.3116], ["O", 0.6138, 0.6125, 0.9622]]}, "run_times": ["r²SCAN and HSE06 on the channel's crystal in our DFT code (8 atoms): 9 s on 16 vCPUs (AMD EPYC).", "melt, quench and vibrations of the glass with PET-MAD, 6 runs (110 atoms): 2,255 to 2,352 s each on 4 vCPUs (AMD EPYC).", "r²SCAN relaxation of the glass in our DFT code, 6 runs (110 atoms): 158 to 882 s each on 16 vCPUs (AMD EPYC, Intel Xeon).", "levels of the glass in our DFT code, once with HSE06 and twice with dielectric-dependent PBE0, 6 runs (110 atoms): 280 to 1,529 s each on 16 vCPUs (AMD EPYC, Intel Xeon).", "melt and quench of the insulator on the channel with PET-MAD, 10 runs (235 atoms): 532 to 2,068 s each on 16 vCPUs (AMD EPYC, Intel Xeon).", "r²SCAN relaxation of the stack in our DFT code, 10 runs (235 atoms): 98 to 202 s each on 16 vCPUs (AMD EPYC, Intel Xeon)."]}